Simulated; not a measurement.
{"formula": "CaBO2(OH)", "space_group": "P2_1/c", "property": "band gap under pressure", "method": {"name": "r²SCAN, from cells of slightly less and more volume with the shape and atoms relaxed, at 0 K", "program": "dft", "known_error": "In our tests of r²SCAN on nine mostly stiff crystals without moments, the gap's dE/d ln V was on average 1.0 eV from the measured one and its dE/dP 7 meV per GPa, though a soft crystal's error per GPa can be many times that."}, "notes": ["The remaining notes are on the crystal's structure and ground state.", "The gap in r²SCAN is typically 20 to 30% too narrow, by our tests."], "caution": "The crystal's structure or ground state is in some doubt; see the notes after the results.", "structure": {"cell": {"a": 3.549, "b": 9.538, "c": 8.035, "beta": 110.96}, "sites": [["Ca", "4e", 0.0787, 0.0073, 0.2881], ["H", "4e", 0.2032, 0.7379, 0.6481], ["B", "4e", 0.2886, 0.2369, 0.0748], ["O", "4e", -0.0085, 0.1679, 0.9318], ["O", "4e", 0.3104, 0.1204, 0.5738], ["O", "4e", 0.4793, 0.6534, 0.2903]], "relaxed_in": "r²SCAN", "starting_structure": "a calculated one from the Materials Project"}, "values": {"gap_slope_with_pressure_meV_per_GPa": 73.1, "gap_slope_with_log_volume_eV": -5.26, "least_direct_gap_slope_with_log_volume_eV": -5.29, "hydrostatic_bulk_modulus_GPa": 72.0}, "ground_state": {"method": "r²SCAN", "program": "dft", "energy_above_hull_meV_per_atom": 0, "band_gap_eV": 5.69, "magnetic_order": "none"}, "notes_on_the_results": {"notes": ["With 2% less and more volume (steps of 0.02 in ln V), and the shape and atoms relaxed, the pressure changes by +1.48 and −1.40 GPa, which is a bulk modulus of 72.0 GPa. Each 1% of volume changes a by 0.30%, b by 0.11% and c by 0.74%, and the angles too.", "The r²SCAN gap changes by +105 meV when squeezed and by −105 meV when stretched, so dE/d ln V is −5.26 eV and dE/dP is 73.1 meV per GPa.", "The least direct gap changes by +106 meV when squeezed and by −106 meV when stretched, so its dE/d ln V is −5.29 eV and its dE/dP is 73.4 meV per GPa.", "The remaining notes are on the crystal's structure and ground state.", "Learned potentials relaxed some other structures of this formula and put them higher, and DFT didn't calculate them, so one may still be lower."]}, "run_times": {"this_property": ["r²SCAN relaxation in a fixed cell, 4 runs (24 atoms, 162 k-points): from 50 s (1 step) to 1.9 min (5 steps) on 4 vCPUs (Intel Xeon), summing to 5.5 min.", "r²SCAN relaxation in a fixed cell (24 atoms, 162 k-points, 6 steps): 22 s on 16 vCPUs (AMD EPYC).", "r²SCAN relaxation in a fixed cell, 4 runs (24 atoms, 162 k-points, 4 steps): 12 to 25 s each on 16 vCPUs, summing to 70 s.", "r²SCAN single point with band energies, 3 runs (24 atoms, bands at 46 k-points): from 6 s to 8 s (both of those: 40 k-points) on 16 vCPUs, summing to 21 s.", "Together these used 52 vCPU-minutes."]}}